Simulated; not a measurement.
{"formula": "CrAl", "space_group": "P4/nmm", "property": "relaxed structure and formation energy", "method": {"name": "r²SCAN", "program": "dft", "known_error": "On magnetic metals in our tests, it missed measured formation enthalpies by 0.08 eV per atom and volumes by 2% on average. Its competing phases and elements may have used any of our builds. Put on one zero, their energies agreed within 0.13 meV per atom in nine of ten, but about one magnetic run in fifty ended in another state."}, "notes": ["A learned potential took the relaxation's first steps, and DFT finished it. No distortion of lower symmetry was looked for, except any that an order of spins or orbitals brings, so the crystal may be unstable against one.", "The hull is built from a list of measured and predicted phases of these elements, in the same method. Most of those were relaxed by a learned potential and then loosely by DFT, which in a few left the potential's cell as it was.", "In our tests the cohesive energies of 22 transition metals missed by 0.4 eV per atom on average, and a compound carries its elements' errors in proportion.", "The states at the Fermi level are averaged over about 0.1 eV.", "The formation energy is relative to antiferromagnetic bcc Cr and fcc Al.", "r²SCAN puts the magnetic metals Cr, Fe and Co too low in energy beside many of their compounds, so one that has been made can seem unstable, most of all where that element is among its competing phases. In our tests, the formation energies of CoSb, Co₂P, Zr₂Co, HfCo₂, FeGe, FeSi and Cr₃Si lay about 0.1 to 0.2 eV per atom above measured ones, but those of Pt's alloys with Cr or Fe (CrPt₃, FePt, FePt₃ and Fe₃Pt) lay about as far below.", "r²SCAN can give a metal moments that are too large, or that the real one lacks, and can choose the wrong order."], "values": {"formation_energy_eV_per_atom": -0.094, "energy_above_hull_meV_per_atom": 138, "cohesive_energy_eV_per_atom": 3.63, "band_gap_eV": 0.0, "states_at_fermi_level_per_eV_per_atom": 0.36, "unenhanced_sommerfeld_coefficient_mJ_per_K2_per_mol_of_atoms": 0.86, "density_g_per_cm3": 4.82, "volume_Å3_per_atom": 13.61, "magnetic_order": "antiferromagnetic", "kind_of_order_is_decided_in_this_method": true, "net_moment_μB_per_formula_unit": 0.0, "dimensions_of_bonding": 3, "is_polar": false, "nearest_neighbours_Å": {"Cr–Cr": 2.52, "Cr–Al": 2.6}, "neighbours": {"Cr": "8 Cr (4 at 2.52 and 4 at 3.03 Å) and 6 Al (4 at 2.60, 1 at 2.80 and 1 at 3.12 Å)", "Al": "6 Cr (4 at 2.60, 1 at 2.80 and 1 at 3.12 Å) and 8 Al (4 at 2.70 and 4 at 3.03 Å)"}, "lowest_mixture_of_other_formulas": [{"formula": "Cr2Al", "space_group": "I4/mmm", "share_of_atoms": 0.6, "formation_energy_eV_per_atom": -0.151, "structure_is_from": "the Materials Project"}, {"formula": "CrAl3", "space_group": "I4/mmm", "share_of_atoms": 0.4, "formation_energy_eV_per_atom": -0.201, "structure_is_from": "the Materials Project"}], "energy_above_that_mixture_meV_per_atom": 77}, "structure": {"origin_choice": 2, "cell": {"a": 3.034, "c": 5.914}, "sites": [["Cr", "2c", 0.25, 0.25, 0.1121], ["Al", "2c", 0.25, 0.25, 0.6392]], "relaxed_in": "r²SCAN", "before_relaxation": {"source": "a calculated one from the Alexandria database", "space_group": "P4/nmm", "origin_choice": 2, "cell": {"a": 2.999, "c": 5.842}, "sites": [["Cr", "2c", 0.25, 0.25, 0.1041], ["Al", "2c", 0.25, 0.25, 0.6455]]}}, "notes_on_the_results": {"notes": ["The crystal lies 138 meV per atom above another structure of this formula, one built by analogy with a form of MnAl, in space group Pm-3m. That structure has a formation energy of −0.232 eV per atom and 14.5 Å³ per atom, and is listed with 2 atoms in its primitive cell. On its own mesh of k-points, that structure's gap is zero in r²SCAN.", "The relaxed crystal is itself among the listed phases, one from Alexandria."]}, "run_times": {"relaxation_and_ground_state": ["The learned potential PET-OMat, first guess at the structure, which DFT may not use (4 atoms): 9 s on 4 vCPUs (Intel Xeon).", "r²SCAN single point (4 atoms, 192 k-points, spin-polarised): 4 s on 4 vCPUs (Intel Xeon 6975P-C).", "r²SCAN relaxation (4 atoms, 810 k-points, 6 steps): 3 s on one H100 GPU.", "r²SCAN relaxation (4 atoms, 3,872 k-points, 5 steps): 6 s on 16 vCPUs (AMD EPYC).", "r²SCAN single point, 24 runs: from 5 s (4 atoms, 968 k-points, light settings) to 14 s (8 atoms, 490 k-points, spin-polarised, light settings) on 4 vCPUs (AMD EPYC), summing to 3.6 min.", "r²SCAN single point, 5 runs (spin-polarised, light settings): from 8 s (8 atoms, 512 k-points) to 10 s (16 atoms, 256 k-points) on 16 vCPUs (AMD EPYC), summing to 44 s.", "r²SCAN relaxation, 3 runs (4 atoms): from 8 s (648 k-points, 7 steps) to 24 s (810 k-points, spin-polarised, 7 steps) on 4 vCPUs (AMD EPYC), summing to 51 s.", "r²SCAN relaxation, 3 runs (spin-polarised): from 10 s (8 atoms, 392 k-points, 10 steps) to 24 s (4 atoms, 3,872 k-points, 7 steps) on 16 vCPUs (AMD EPYC), summing to 58 s.", "r²SCAN single point with band energies (4 atoms, 3,872 k-points, bands at 342 k-points, spin-polarised): 11 s on 16 vCPUs (AMD EPYC).", "Together these used 51 vCPU-minutes and 3 s of an H100."]}}